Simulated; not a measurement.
{"material": "amorphous Si₉₀Sc₁₀ oxynitride with 37% N", "family": "silicate, aluminate and oxynitride glasses", "design": {"Al": 0, "Mg": 0, "Sr": 0, "La": 0, "Y": 0, "Sc": 10, "Ta": 0, "Ti": 0, "nitrogen": 37}, "nominal_atomic_percent": {"Si": 34.02, "Sc": 3.78, "O": 39.19, "N": 23.01}, "method": "A learned potential (a NEP fitted to r²SCAN) cooled 16 melts of about 399 atoms from 4231 K at 7 K/ps in LAMMPS. Anions were kept from pairing in the melts, and any percentage of N in the name is of the anions. The densities and neighbours are the potential's, at 300 K, over the 16 that stayed amorphous. The mean coordination counts the anions around a cation, which lie within 2.75 Å of Sc and 2.1 Å of Si, or 0.1 Å more for nitrogen. The neighbours are counted in the same way. The rest are means over small cells, which the potential quenched faster. r²SCAN in the DFT code relaxed the atoms without spin, in a cell whose volume the potential had set, and HSE06 was run on the result. A gap lies between a cell's highest filled and lowest empty levels at Γ, so tail and defect states count. The formation energy is from the elements' crystals and O₂ and N₂ molecules, with no correction. The quench is many orders of magnitude faster than any real melt's, and the glass has no hydrogen or pores, so a deposited film may be denser or lighter. This composition may crystallise, unmix or lose nitrogen when it is really melted.", "check_against_measurements": {"summary": "This method's density was compared with 56 measurements on bulk silicate, aluminate and oxynitride glasses, of which 23 were new after the potential's last refit. It was 4% low on average and 11% low at worst, in the only glass with Ta, and a change between two glasses was off by 3.7% (root mean square). Only one glass had Ti, and every one with nitrogen also had Mg, Sr, Sc, Y or La. The number density is the same quantity over the known mean mass, so it has the same errors. No deposited film was compared, and nor was any gap, formation energy or coordination number.", "properties": {"density": {"bar": "met", "least_change_taken_as_resolved": "8%"}, "number density": {"bar": "met", "least_change_taken_as_resolved": "8%"}}}, "density_g_per_cm3": {"mean": 2.686, "standard_error": 0.009}, "atoms_per_nm3": {"mean": 77.982, "standard_error": 0.276}, "mean_coordination": {"mean": 4.12, "standard_error": 0.003}, "formation_energy_ev_per_atom": {"mean": -2.18, "standard_error": 0.007}, "r2scan_gap_ev": {"mean": 3.159, "standard_error": 0.252}, "hse06_gap_ev": {"mean": 4.226, "standard_error": 0.254}, "each_glass_density_g_per_cm3": [2.719, 2.676, 2.649, 2.724, 2.66, 2.703, 2.734, 2.673, 2.707, 2.669, 2.655, 2.602, 2.735, 2.667, 2.733, 2.677], "neighbours": {"Sc": {"O": {"number": 3.349, "distance_angstrom": 2.169}, "N": {"number": 1.859, "distance_angstrom": 2.24}}, "Si": {"O": {"number": 2.137, "distance_angstrom": 1.639}, "N": {"number": 1.862, "distance_angstrom": 1.735}}}, "small_cells": {"asked": 6, "relaxed": 6, "with_hse06": 6, "whose_relaxation_ended_early": 0, "with_crystalline_order": 0}, "run_times": ["a learned potential's quench at 7 K/ps in LAMMPS, 4 melts to a run, 4 runs (397 to 402 atoms): 5,437 to 5,554 s each on 4 vCPUs (AMD EPYC).", "a learned potential's quench of 6 small cells in LAMMPS (82 atoms): 342 s on 4 vCPUs (AMD EPYC).", "r²SCAN relaxation, 6 runs (82 atoms): 17 to 89 s each on 16 vCPUs (AMD EPYC).", "r²SCAN single point, 6 runs (82 atoms): 6 to 17 s each on 16 vCPUs (AMD EPYC, Intel Xeon).", "HSE06 single point, 6 runs (82 atoms): 16 to 29 s each on 16 vCPUs (AMD EPYC, Intel Xeon)."]}